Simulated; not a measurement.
{"material": "amorphous Ta₅₁Ti₄₉", "nominal_atomic_percent": {"Ta": 51.0, "Ti": 49.0}, "how_its_cells_were_made": "The learned potential PET-MAD-S 1.6 cooled 6 melts of about 99 atoms (starting temperature 2200 to 2400 K) at 17 to 170 K/ps, with its pressure corrected to DFT's, to 45% of their starting temperature, and then to 300 K in a few ps. VASP, in r²SCAN at one k-point, without spin, then relaxed each glass's atoms and volume at 0 K. So fast a quench leaves more disorder than a real glass has, and the composition may really crystallise or unmix.", "cell": "Number 1 of 4. One cell's values scatter about the glass's.", "atoms_in_the_cell": {"Ta": 50, "Ti": 48}, "structure": {"method": "A learned potential's quench, relaxed in r²SCAN by VASP.", "cubic_cell_side_angstrom": 12.06, "positions_angstrom": {"Ta": [[11.17, 3.32, 9.02], [10.81, 6.31, 2.82], [1.29, 10.07, 8.59], [3.65, 4.79, 1.05], [2.06, 2.75, 9.29], [3.88, 9.55, 7.55], [8.45, 4.6, 4.89], [8.26, 3.38, 7.83], [0.8, 8.07, 3.91], [0.16, 0.64, 8.33], [11.07, 3.79, 4.2], [10.58, 7.03, 5.39], [7.36, 9.73, 2.61], [9.68, 10.76, 1.12], [0.75, 5.54, 8.71], [2.97, 4.91, 7.1], [5.89, 3.83, 6.13], [3.4, 7.05, 2.53], [11.0, 1.24, 2.73], [9.89, 8.62, 10.93], [1.93, 9.62, 11.69], [8.2, 1.88, 5.21], [10.11, 9.13, 3.5], [7.84, 6.53, 11.31], [7.9, 0.38, 2.62], [6.14, 4.26, 2.95], [8.48, 11.14, 10.43], [8.01, 6.35, 6.94], [8.12, 8.47, 8.78], [11.46, 10.94, 10.86], [3.58, 11.97, 0.57], [5.6, 7.95, 9.33], [4.84, 0.48, 9.89], [5.15, 11.58, 2.75], [1.1, 7.75, 6.88], [7.04, 9.09, 11.63], [6.66, 5.11, 9.37], [9.05, 1.32, 0.18], [10.28, 10.46, 8.46], [5.62, 6.32, 4.7], [6.25, 6.99, 1.73], [0.96, 3.13, 6.67], [0.96, 4.4, 11.3], [8.78, 9.23, 6.09], [3.28, 7.47, 5.41], [9.77, 5.87, 9.37], [11.49, 9.94, 6.0], [0.16, 10.87, 3.4], [8.04, 7.26, 3.97], [5.96, 1.12, 7.08]], "Ti": [[8.58, 0.01, 7.17], [0.66, 11.81, 0.99], [0.76, 0.56, 5.56], [6.21, 8.56, 6.36], [4.64, 6.97, 11.64], [10.88, 6.1, 12.03], [1.85, 6.86, 0.12], [4.65, 9.32, 1.03], [11.85, 8.71, 1.17], [2.07, 10.14, 5.58], [3.62, 4.45, 4.23], [3.47, 2.12, 5.85], [6.48, 11.62, 0.18], [7.03, 1.83, 10.08], [11.76, 1.66, 11.17], [8.92, 3.78, 10.98], [6.34, 2.06, 1.01], [11.15, 3.44, 1.17], [3.61, 5.09, 9.99], [5.72, 1.78, 4.18], [8.5, 5.19, 1.65], [1.74, 2.35, 0.85], [1.06, 5.53, 5.06], [2.57, 0.4, 3.44], [9.6, 1.28, 9.38], [10.52, 2.04, 6.48], [10.65, 7.86, 7.95], [6.94, 11.26, 5.12], [4.97, 8.99, 3.87], [2.57, 9.82, 2.6], [1.99, 0.16, 10.5], [4.16, 10.08, 10.31], [4.34, 11.42, 5.47], [10.63, 4.84, 6.85], [4.06, 2.6, 11.31], [8.75, 2.91, 2.6], [9.75, 11.67, 4.64], [0.23, 7.89, 10.19], [4.81, 3.05, 8.6], [2.99, 0.28, 7.82], [3.96, 2.35, 2.21], [9.01, 7.89, 1.33], [1.17, 5.1, 2.19], [5.1, 6.26, 7.42], [6.2, 4.43, 12.04], [2.8, 7.55, 9.25], [1.32, 2.7, 3.7], [6.42, 10.7, 8.43]]}}, "density": {"method": "The volume that VASP's r²SCAN gave after the learned potential's quench.", "known_error": "Against 31 measured amorphous metals it was 3% high on average, and its root-mean-square error in a change was 9%.", "g_per_cm3": 10.7}, "resistivity": {"method": "Calculated by the Kubo–Greenwood formula, in r²SCAN without spin, by our plane-wave PAW DFT code, at 500 eV on a shifted 3×3×3 mesh. The formula's delta function is broadened to a half-width of 0.1 eV at 1/e of its height. The conductivity is averaged over the axes. The structure is VASP's relaxed one, with no thermal motion, so the temperature enters only by the Fermi function. Spin–orbit coupling, localisation beyond the cell, and a real sample's impurities, voids and surfaces are left out.", "known_error": "It narrowly missed our bar on 93 measured amorphous metals with under 40% of Mn, Fe and Co. It was about 10% low on average, and the root-mean-square error of the logarithm was 26% (32% among films), against 53% for one constant. By a split made afterwards, the 71 that are based on transition metals give 21% against 28%, with 83% of clearly different pairs in the right order, where our bar is 85%. All ten that measure over 300 µΩ cm came out at 0.4 to 0.7 of that. Only one of the 93 held nitrogen, and none was a boride or phosphide of an early transition metal.", "cautions": ["Some of these results are doubtful; see the notes after them."], "at_300_k_microohm_cm": 153.0, "at_other_broadenings_microohm_cm": {"0.05 eV": 163.0, "0.2 eV": 148.0, "0.4 eV": 140.0}, "notes_on_the_results": {"cautions": ["In this cell, Bragg reflections are stronger than in most of our glasses, and such partial order can lower the resistivity.", "In this cell, the program found no broadening at which the conductivity is level at 300 K.", "Among the checked alloys that were calculated at 100 to 200 µΩ cm, one constant did as well as this method (22%), so a small difference from another such alloy may not be real."]}}, "density_of_states": {"method": "Our sums over the same levels, in r²SCAN without spin, by our plane-wave PAW DFT code, each broadened by exp(−x²/s²) with s = 0.15 eV, and counting both spins.", "known_error": "It wasn't checked against measurements. A measured Sommerfeld coefficient is larger than the bare one, by the electrons' coupling to vibrations and spins.", "at_the_fermi_level_per_ev_and_atom": 1.1}, "run_times": ["r²SCAN ground state and Kubo–Greenwood sums in our DFT code (98 atoms): 368 s on 16 vCPUs (AMD EPYC)."]}